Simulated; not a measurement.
{"formula": "PrAs", "space_group": "Fm-3m", "property": "relaxed structure and ground state", "method": {"name": "PBE", "program": "our DFT code", "in_general": "The crystal is relaxed with density functional theory in our DFT code, a plane-wave PAW code, using PBE, a GGA functional, with spin. DFT starts from a learned potential's guess (PET-MAD or PET-OMat) where that lies near the starting structure, and from the starting structure too where the guess goes far. A few collinear magnetic orders are tried wherever a moment survives, and the relaxation keeps the starting symmetry unless such an order lowers it. All this is at 0 K, for perfectly ordered crystals, without zero-point energy, spin–orbit coupling, a Hubbard U or long-range dispersion forces.", "caveats": ["Holding 4f in the core can leave false steps in formation energy against La and Lu, which keep it in the valence. We haven't measured them in PBE. A frozen 4f shell overstates the lanthanides' contraction. In our r²SCAN tests against measured cells, insulators' volumes were typically 2% too large with Pr or Nd and 1 to 2% too small with Dy to Tm, against 0.5% too large with Y, La or Lu.", "Our PAW files hold the 4f electrons of Pr in the core, as those of a trivalent ion, so its 4f moments and levels are left out unless a method treats that shell by name."]}, "notes": ["Pr is calculated as trivalent, with its 4f electrons held in the core, so their moment and levels are left out. Its PAW file is pslibrary's, regenerated by Quantum ESPRESSO 7.5's atomic code with an added f projector that was set by agreement with VASP.", "Holding 4f in the core can leave false steps in formation energy against La and Lu, which keep it in the valence. We haven't measured them in PBE. A frozen 4f shell overstates the lanthanides' contraction. In our r²SCAN tests against measured cells, insulators' volumes were typically 2% too large with Pr or Nd and 1 to 2% too small with Dy to Tm, against 0.5% too large with Y, La or Lu."], "structure": {"cell": {"a": 6.089}, "sites": [["Pr", "4a", 0, 0, 0], ["As", "4b", 0.5, 0.5, 0.5]], "relaxed_in": "PBE", "starting_structure": "a measured one from the Crystallography Open Database", "before_relaxation": {"space_group": "Fm-3m", "cell": {"a": 5.997}, "sites": [["Pr", "4a", 0, 0, 0], ["As", "4b", 0.5, 0.5, 0.5]]}}, "values": {"volume_Å3_per_atom": 28.22, "density_g_per_cm3": 6.35, "formation_energy_eV_per_atom": -1.5, "band_gap_eV": 0.0, "magnetic_order_without_4f_moments": "none"}, "measured": ["Measured at an unlisted temperature: a = 5.997 Å (Wyckoff, Crystal Structures, volume 1, 1963; COD 9008698). The relaxed volume is 4.7% larger."], "notes_on_the_results": {"notes": ["Relaxed PrAs: space group Fm-3m, 2 atoms in the primitive cell, 28.22 Å³ per atom, 6.35 g/cm³", "Neighbours: Pr has 6 As at 3.04 Å [PrAs₆ octahedron]. As has 6 Pr at 3.04 Å.", "Formation energy: −1.500 eV per atom, from double hcp Pr (space group P6_3/mmc) and grey As (space group R-3m).", "Magnetism: no moments. No lower state came from starting with parallel spins. Pr's 4f moment is left out, since its 4f electrons are held in the core.", "Band gap (PBE): none, so it is a metal. Its electrons could fill whole bands, but these overlap the next by at least 0.76 eV. The density of states at the Fermi level, averaged over about 0.1 eV, is 0.11 per eV per atom."]}, "run_times": {"this_calculation": ["Our DFT code, PBE single point, 4 runs (2 atoms): from 1 s (1,024 k-points, light settings) to 2 s (1,024 k-points, spin-polarised, light settings) on 4 vCPUs, summing to 7 s.", "Our DFT code, PBE relaxation, 2 runs (2 atoms, 4 steps): 4 s (12×12×12 k-mesh) and 10 s (16×16×16 k-mesh) on 4 vCPUs.", "Our DFT code, PBE single point with band energies (2 atoms, 9×9×9 k-mesh, bands at 132 k-points): 2 s on 4 vCPUs (AMD EPYC).", "Together these used 92 vCPU-seconds."]}}